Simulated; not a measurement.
{"guest": "F", "face": "ε-TaN(10-11)", "about": "F on the face and between the atoms under it. That bears on whether it gathers at the face of a growing film of TaN, or is buried in it. The face was cut from the crystal with a = 5.21, c = 2.91 Å, with N outermost.", "coverage": "8 F atoms in the cell, or 9.5 on each nm². One goes under the face while the others stay on their sites.", "method": "Plane-wave PAW DFT in VASP 6.6.1, with its usual datasets at 450 eV. rev-vdW-DF2 made the structures, from the proposals of the learned potential PET-MAD. RPBE, BEEF-vdW and r²SCAN+rVV10 are single points on those, with all lengths scaled to each one's own lattice. The face is an ideal one, in a small cell with no other defect, and energies are electronic unless they say otherwise. The slab is Ta45N45, 11.6 Å thick with its lowest 33 atoms held, in a cell of 0.84 nm² by 25.2 Å. Its k-mesh is 2×2 shifted for structures and 4×4 shifted for energies, which are extrapolated from a Gaussian smearing of 0.2 eV, and have a dipole correction. The slab's runs have no spin, and each state was tested for a magnet from one start in rev-vdW-DF2. Against rev-vdW-DF2's, lengths are +0.8% in RPBE, +0.4% in BEEF-vdW, -0.2% in r²SCAN+rVV10. A depth is measured from the surface that a ball of radius 4 Å traces as it rolls over the film's nuclei. An atom is on the face where that is negative, shallow down to 2.15 Å, and deep from there to 4.3 Å.", "search": "PET-MAD relaxed 64 layers on the lone atom's sites, and DFT 3 of them. The layer is the lowest whose atoms all stay apart and on the face. The atom that goes under is PET-MAD's most weakly bound, among those whose removal moves no other by over 0.9 Å, if there are any. PET-MAD relaxed 480 starts of that atom, on the face and under it, and found 34 minima that leave the other atoms on their sites. DFT relaxed the lowest few of each zone. A zone's state is the lowest that ended there. Any structure in which whole planes of the film had slid was set aside, even if lower, since these values are for the unfaulted film. PET-MAD then tried 96 bands between near minima, and 48 pushes of the atom. A top is the highest saddle that DFT converged on the lowest route that was found between two states, and was followed down on both sides. A route may begin at any site on the face whose depth is less than −0.8 Å, since moves along the face are taken to be easier. A lower state or route may exist, and a hop this near the face needn't have the bulk's barrier.", "known_errors": ["Our check against measurements, mostly quoted ones, had only lone atoms in pure metals, with no halogen and only two on a lattice site. It added the interstitials' zero-point energies. For the deepest H's energy against the enthalpy of solution in the bulk, in 14 cases (H), rev-vdW-DF2 was off by a mean 0.11 eV (24% of their mean size), and by 21% in the changes between them, which met our mark. The first figure is 42% in RPBE, 52% in BEEF-vdW and 23% in r²SCAN+rVV10. For the face's state against the deepest, beside the enthalpy of segregation, in 15 cases (C, S, Si and H), rev-vdW-DF2 was off by a mean 0.29 eV (23% of their mean size), and by 56% in the changes between them, which missed our mark. The first figure is 25% in RPBE, 25% in BEEF-vdW and 30% in r²SCAN+rVV10. Those on a lattice site were off by 0.70 eV (50%) and 0.75 eV (79%), against measurements that we had marked beforehand as weak.", "For the barriers against measured ones, most of which are of diffusion in the bulk and were set beside the inner hop's, in 15 cases (C, H, N and O), rev-vdW-DF2 was off by a mean 0.24 eV (18% of their mean size), and by 34% in the changes between them, which missed our mark. The first figure is 17% in RPBE, 19% in BEEF-vdW and 19% in r²SCAN+rVV10.", "In random samples, the differences between a case's states and tops moved by a mean 0.01 eV (1% of their mean size) and at most 0.10 eV, in 174 cases, with two more k-points each way in rev-vdW-DF2. Lone atoms' formation energies then moved by a mean 0.01 eV (1% of their mean size) and at most 0.14 eV, in 171 cases. The Bader charges' grid wasn't tested.", "Our DFT code, a second code with its own datasets, differed on the energies between states and tops by a mean 0.02 eV (1% of their mean size) and at most 0.14 eV, in 122 cases, and in r²SCAN+rVV10 by a mean 0.02 eV (1% of their mean size) and at most 0.15 eV, in 122 cases. It didn't repeat the formation energies.", "On lattice sites, a larger slab moved those differences in rev-vdW-DF2 by a mean 0.11 eV (13% of their mean size) and at most 0.53 eV, in 18 cases, and the formation energies by a mean 0.09 eV (5% of their mean size) and at most 0.59 eV, in 20 cases.", "Between the atoms, a larger slab moved those differences in rev-vdW-DF2 by a mean 0.08 eV (4% of their mean size) and at most 0.37 eV, in 9 cases, and the formation energies by a mean 0.05 eV (4% of their mean size) and at most 0.20 eV, in 9 cases.", "With three times the starts, on the same potential, 1 of 119 states and 1 of 15 tops were new or over 0.05 eV lower."], "states": {"on the face": {"mean_formation_energy_eV": {"from": "HF less ½ H2, in the gas", "rev-vdW-DF2": -1.86, "RPBE": -1.51, "BEEF-vdW": -1.8, "r²SCAN+rVV10": -2.07, "range": "0.56 eV, 31% of their mean size", "signs": "agree"}, "in_rev-vdW-DF2": {"depth_Å": -1.53, "height_over_the_clean_face's_outermost_atoms_Å": 0.41, "nearest_neighbours_Å": {"Ta": [2.12, 2.22], "N": [2.46, 2.55], "F": [2.47]}, "nearest_other_guest_Å": 2.47, "bader_charge_e": -0.71, "largest_move_of_a_film_atom_Å": 0.27, "strain_energy_of_the_film_without_its_guests_on_the_structures_mesh_eV": 1.71, "wavenumbers_cm-1": "202 308 412", "it_and_its_neighbours_Å": "F 0.00 0.00 0.41; Ta -1.38 -0.96 -0.88; Ta 1.98 -0.66 -0.34; N 0.35 -2.00 -0.99; F -0.40 2.43 0.51; N 2.15 1.31 -0.02; F 3.18 3.59 0.72; F 3.92 -0.65 0.51; F -2.70 1.63 1.34; F -1.31 -3.54 0.47; F 4.41 -3.18 0.58; F 1.86 -1.76 1.22"}}, "shallow": {"energy_over_that_on_the_face_eV": {"rev-vdW-DF2": 2.83, "RPBE": 2.85, "BEEF-vdW": 2.89, "r²SCAN+rVV10": 3.0, "range": "0.17 eV, 6% of their mean size", "signs": "agree"}, "in_rev-vdW-DF2": {"depth_Å": 1.51, "height_over_the_clean_face's_outermost_atoms_Å": -2.09, "nearest_neighbours_Å": {"Ta": [2.07, 2.12, 2.12, 2.13], "N": [2.32, 2.33, 2.35, 2.37, 2.43, 2.44]}, "nearest_other_guest_Å": 3.91, "bader_charge_e": -0.77, "largest_move_of_a_film_atom_Å": 0.33, "strain_energy_of_the_film_without_its_guests_on_the_structures_mesh_eV": 2.38, "wavenumbers_cm-1": "492 533 538", "it_and_its_neighbours_Å": "F 0.00 0.00 -2.09; Ta 0.57 -1.48 -3.41; Ta -1.88 -0.30 -1.15; Ta 1.47 -0.18 -0.56; Ta -0.48 1.90 -2.92; N 1.52 1.69 -1.60; N 0.57 0.41 -4.31; N -0.31 -0.89 0.07; N -1.14 -2.06 -2.36; N -2.07 0.44 -3.28; N -1.26 1.78 -0.97; F -4.46 -1.56 0.74; F 1.42 -2.96 0.54; F 2.33 2.95 0.56; F -0.89 -3.58 1.36; F -2.84 0.14 0.60; F 2.17 0.25 1.15; F -0.05 2.40 1.37"}}, "deep": {"energy_over_that_on_the_face_eV": {"rev-vdW-DF2": 2.62, "RPBE": 2.74, "BEEF-vdW": 2.69, "r²SCAN+rVV10": 2.64, "range": "0.12 eV, 4% of their mean size", "signs": "agree"}, "in_rev-vdW-DF2": {"depth_Å": 4.17, "height_over_the_clean_face's_outermost_atoms_Å": -5.11, "nearest_neighbours_Å": {"Ta": [2.08, 2.09, 2.12, 2.13], "N": [2.34, 2.35, 2.36, 2.36, 2.4, 2.4]}, "nearest_other_guest_Å": 5.81, "bader_charge_e": -0.76, "largest_move_of_a_film_atom_Å": 0.29, "strain_energy_of_the_film_without_its_guests_on_the_structures_mesh_eV": 2.37, "wavenumbers_cm-1": "513 522 530", "it_and_its_neighbours_Å": "F 0.00 0.00 -5.11; Ta -1.61 -1.13 -5.79; Ta -0.67 0.27 -3.14; Ta 1.91 -0.89 -5.34; Ta 0.40 1.77 -6.21; N -0.63 2.07 -4.21; N 0.16 -2.25 -5.74; N 1.07 -0.92 -3.22; N -1.55 0.74 -6.73; N 2.02 1.26 -4.81; N 1.12 -0.04 -7.23; F -0.48 3.02 0.80; F -4.09 1.56 0.57; F 0.28 -1.24 0.56; F 3.01 1.20 1.41; F 1.18 4.67 0.52; F 0.78 -3.71 0.57; F -2.01 -1.99 1.39"}}}, "barriers": {"from the face to the shallow state": "Unknown, which doesn't show that it's high. The search with the potential found no route.", "from the shallow state to the deep state": "Unknown, which doesn't show that it's high. The search with the potential found no route."}, "doubts": ["Some of these results are doubtful; see the notes after them."], "notes_on_the_results": {"doubts": ["The shallow state has a close rival in its zone, which is 0.05 eV lower in rev-vdW-DF2 on the structures' mesh.", "The shallow state isn't the lowest that was found. A structure with a further guest on another site lies 0.66 eV lower, in rev-vdW-DF2 on the structures' mesh, and such structures weren't sought for themselves."]}, "run_times": ["rev-vdW-DF2 single points on a crystal at several volumes in VASP (6 atoms): 472 s on 16 vCPUs (AMD EPYC).", "RPBE single points on a crystal at several volumes in VASP (6 atoms): 100 s on 16 vCPUs (AMD EPYC).", "BEEF-vdW single points on a crystal at several volumes in VASP (6 atoms): 478 s on 16 vCPUs (AMD EPYC).", "r²SCAN+rVV10 single points on a crystal at several volumes in VASP (6 atoms): 345 s on 16 vCPUs (Intel Xeon).", "a search with the learned potential PET-MAD, 7 runs (90 to 98 atoms): 59 to 6,828 s each on 16 vCPUs (AMD EPYC, Intel Xeon).", "rev-vdW-DF2 relaxation of a slab in VASP, with the learned potential PET-MAD choosing the steps, 21 runs (90 to 98 atoms): 564 to 2,357 s each on 16 vCPUs (AMD EPYC, Intel Xeon).", "rev-vdW-DF2 single point on a slab in VASP, with Bader's charges by critic2, 7 runs (90 to 98 atoms): 1,184 to 1,770 s each on 16 vCPUs (AMD EPYC, Intel Xeon).", "RPBE, BEEF-vdW and r²SCAN+rVV10 single points on a slab in VASP, 4 runs (90 to 98 atoms): 4,599 to 10,520 s each on 16 vCPUs (AMD EPYC, Intel Xeon).", "rev-vdW-DF2 test for spin in VASP (90 atoms): 1,275 s on 16 vCPUs (Intel Xeon).", "rev-vdW-DF2 test for spin, force constants of a guest, and single point without it in VASP, 3 runs (98 atoms): 1,682 to 2,333 s each on 16 vCPUs (AMD EPYC).", "rev-vdW-DF2 relaxation of a molecule, and its single points in four functionals, in VASP, 2 runs (2 atoms): 132 to 278 s each on 16 vCPUs (AMD EPYC, Intel Xeon)."]}